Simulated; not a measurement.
{"formula": "C10H24CdCl2N4S2", "space_group": "P-1", "property": "refractive index and optical absorption", "method": {"name": "r²SCAN+rVV10 by independent particles, moved to HSE06's gap, without excitons, local fields, phonons or spin–orbit coupling", "program": "dft", "known_error": "In our tests on 54 crystals with direct gaps over 1.2 eV, it missed the refractive index measured below the gap by 3% on average, while Abbe numbers were about a quarter too high, and absorption near the edge was often only half the measured."}, "notes": ["Local fields would lower the index and the absorption most for light polarised perpendicular to its chains.", "The remaining notes are on the crystal's structure and ground state.", "The gap in r²SCAN+rVV10 is typically 20 to 30% too narrow, by our tests."], "values": {"refractive_index_at_long_wavelengths": 1.7, "electronic_permittivity": 2.89, "refractive_index_at_589_nm": 1.73, "refractive_index_at_589_nm_by_polarisation": {"at 37° from b": 1.62, "at 52° from c": 1.65, "at 24° from a": 1.9}, "birefringence_at_long_wavelengths": 0.245, "birefringence_at_589_nm": 0.275, "abbe_number": 34, "onset_of_direct_absorption_at_1_per_μm_eV": 5.34, "onset_above_band_gap_eV": 0.33, "onset_of_direct_absorption_at_10_per_μm_eV": 5.39, "direct_absorption_at_589_nm_per_μm": 0, "efficiency_of_an_ideal_solar_cell_0.5_μm_thick_by_direct_absorption_percent": 0.0}, "structure": {"cell": {"a": 5.901, "b": 8.599, "c": 9.826, "alpha": 107.09, "beta": 105.01, "gamma": 101.02}, "sites": [["N", "2i", 0.3918, 0.6754, 0.1653], ["N", "2i", 0.3901, 0.0439, 0.1572], ["H", "2i", 0.1482, 0.5533, 0.3294], ["H", "2i", 0.1703, 0.1199, 0.6348], ["H", "2i", 0.1872, 0.7744, 0.3773], ["H", "2i", 0.253, 0.4455, 0.7252], ["H", "2i", 0.2403, 0.1131, 0.4686], ["H", "2i", 0.2831, 0.5526, 0.1001], ["H", "2i", 0.292, 0.4288, 0.55], ["H", "2i", 0.2874, 0.7561, 0.1518], ["H", "2i", 0.3495, 0.698, 0.509], ["H", "2i", 0.4037, 0.0311, 0.5962], ["H", "2i", 0.4663, 0.2997, 0.8763], ["H", "2i", 0.4759, 0.4283, 0.2789], ["Cd", "1a", 0, 0, 0], ["C", "2i", 0.2812, 0.679, 0.3893], ["C", "2i", 0.3186, 0.1313, 0.5877], ["C", "2i", 0.3875, 0.4471, 0.6671], ["C", "2i", 0.3999, 0.8919, 0.8137], ["C", "2i", 0.5059, 0.3054, 0.6705], ["S", "2i", 0.1078, 0.8014, 0.7656], ["Cl", "2i", 0.1496, 0.28, 0.9471]], "relaxed_in": "r²SCAN+rVV10", "starting_structure": "a measured one from the Crystallography Open Database"}, "ground_state": {"method": "r²SCAN+rVV10", "program": "dft", "energy_above_hull_meV_per_atom": 109, "magnetic_order": "none"}, "notes_on_the_results": {"notes": ["Every transition is moved up by 0.78 eV, which makes the least direct gap 5.02 eV, as in HSE06. That is also its band gap.", "The transition across r²SCAN+rVV10's least direct gap, at Γ, is forbidden or nearly so: its Kane energy 2|p|²/m is under 0.01 eV. The first transition at that point whose mean Kane energy is 1 eV or more lies 0.94 eV higher.", "Direct absorption that is under 1 per μm, but can still matter in a thick piece, begins at the least direct gap of 5.02 eV.", "Some polarisation reaches 1 per μm at 5.33 eV, and each has done so by 5.60 eV. But they don't all reach it at once until 6.17 eV.", "Up to 12 eV, the mean ε₂, smoothed, has peaks of 3.9 at 5.9 eV, 2.8 at 6.5 eV, 1.7 at 7.3 eV and 3.6 at 11.4 eV.", "The onsets share the error of HSE06's gap. In our tests on crystals other than halides to which it gave 4 to 6 eV, HSE06 missed 14 measured band gaps by 0.4 eV on average, nearly always too narrow, and 28 edges of absorption by as much, either way.", "The remaining notes are on the crystal's structure and ground state.", "Its volume ends 5% smaller than in the measured structure from which it began. The calculation leaves out thermal and zero-point expansion."]}, "run_times": {"this_property": ["HSE06 single point with band energies (43 atoms, 12 k-points, bands at 4 k-points): 26 s on 16 vCPUs (AMD EPYC).", "r²SCAN+rVV10 single point with independent-particle optics, 2 runs (43 atoms, 45 k-points): 25 s (1 k-point for the optics, 66 empty bands) and 3.6 min (106 empty bands) on 16 vCPUs (AMD EPYC).", "Together these used 71 vCPU-minutes."]}}